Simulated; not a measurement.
{"formula": "LiBi2PtO6", "space_group": "P2_1/c", "property": "magnetic ground state among collinear orders", "method": {"name": "r²SCAN", "program": "dft", "known_error": "On oxides and halides that come out as metals without a U in our tests, it told rightly whether a magnet has a net moment or is an antiferromagnet in 25 of 44, and gave moments to 32 of 38 that have no magnetic order. Its competing phases and elements may have used any of our builds. Put on one zero, their energies agreed within 0.13 meV per atom in nine of ten, but about one magnetic run in fifty ended in another state."}, "notes": ["The moments are spins alone, and a site's is that within a sphere whose radius is about 0.4 of its atom's shortest bond.", "A label such as O1 counts that element's sites, in the structure's order.", "The values with spin–orbit coupling rest on a further run, with no atom moved and the spins started along c. All the others leave it out.", "The polarisation is averaged over about 0.1 eV.", "Without a U, r²SCAN can turn an insulating oxide or halide with moments into a metal.", "r²SCAN can give a metal moments that are too large, or that the real one lacks, and can choose the wrong order."], "caution": "Some of these results are doubtful; see the notes after them.", "values": {"magnetic_order": "ferromagnetic", "kind_of_order_is_decided_in_this_method": false, "net_moment_μB_per_formula_unit": 0.58, "magnetisation_T": 0.055, "site_moments_μB": {"Pt": 0.11, "O1": 0.05, "O2": 0.03, "O3": 0.12}, "spin_polarisation_at_fermi_level_percent": 3, "with_spin_orbit": {"net_spin_moment_μB_per_formula_unit": 0.0}, "without_it_on_the_same_k_points": {"net_spin_moment_μB_per_formula_unit": 0.11}, "list_of_orders": [{"order": "parallel spins", "energy_meV_per_magnetic_atom": 0}, {"order": "no moments", "energy_meV_per_magnetic_atom": 5.3}]}, "structure": {"cell": {"a": 5.457, "b": 5.918, "c": 9.366, "beta": 124.71}, "sites": [["Li", "2a", 0, 0, 0], ["Bi", "4e", 0.2377, 0.0717, 0.7327], ["Pt", "2d", 0.5, 0, 0.5], ["O", "4e", 0.1478, 0.0511, 0.2575], ["O", "4e", 0.2122, 0.6681, 0.029], ["O", "4e", 0.3821, 0.2264, 0.0699]], "relaxed_in": "r²SCAN", "starting_structure": "a calculated one from the Alexandria database"}, "ground_state": {"method": "r²SCAN", "program": "dft", "energy_above_hull_meV_per_atom": 24}, "notes_on_the_results": {"notes": ["By their coarse meshes of k-points, the list's energies can be several meV off.", "The magnetic order is undecided, since the lowest states are too close to rank with confidence. One of them has no moments, and the values are for another.", "No state is clearly lower than this one, of those found from seven collinear starts. The list's distances and energies, per Pt, are from rougher runs with fewer k-points, on the structure relaxed from parallel spins. With the two compared states relaxed and with the full k-points, the best other state lies 3.2 meV per Pt higher. One rougher run, whose opposed spins are slight within the atomic spheres, ended 3.8 meV per Pt above parallel spins, and isn't counted among the other states.", "It isn't a half-metal: the majority spin has a gap of 2.02 eV, but the Fermi level lies 0.21 eV below it.", "Its states at the Fermi level have no value with spin–orbit coupling, since the ground state and the further runs with it and without it don't all have the same net moment, which may or may not be the coupling's doing.", "The moments vanish in a run with spin–orbit coupling, so the magnetic order that is given may exist only without it."]}}